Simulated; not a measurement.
{"formula": "Cu4Au5Ga", "space_group": "P4/mmm", "property": "plasma frequency and Fermi velocity", "method": {"name": "r²SCAN", "program": "The DFT code and BoltzTraP2 26.3.1", "known_error": "In our tests on 28 metals, its plasma frequencies missed the measured ones by 13% in the median and were mostly too high, most of all in the magnets Fe and FeSn, at 1.7 and 2.6 times the measured."}, "notes": ["BoltzTraP2 interpolated the bands from 840 irreducible k-points. The sums over the Fermi surface are at 300 K, without spin–orbit coupling. The plasma frequency is Drude's, unscreened. All electrons are taken to have one mean free path λ, which isn't calculated. Correlations that make electrons heavier are left out."], "caution": "The crystal's structure or ground state is in some doubt; see the notes after the results.", "values": {"plasma_frequency_eV": 7.75, "rms_fermi_velocity_1e5_m_per_s": 10.8, "resistivity_times_mean_free_path_1e-16_ohm_m2": 9.19, "lowest_plasma_frequency_eV": 7.47, "highest_plasma_frequency_eV": 7.89, "resistivity_times_mean_free_path_along_best_axis_1e-16_ohm_m2": 8.69, "resistivity_times_mean_free_path_along_worst_axis_1e-16_ohm_m2": 10.4}, "structure": {"cell": {"a": 3.157, "c": 14.992}, "sites": [["Cu", "2g", 0, 0, 0.0973], ["Cu", "2g", 0, 0, 0.2913], ["Au", "1c", 0.5, 0.5, 0], ["Au", "2h", 0.5, 0.5, 0.1945], ["Au", "2h", 0.5, 0.5, 0.3918], ["Ga", "1b", 0, 0, 0.5]], "relaxed_in": "r²SCAN", "starting_structure": "a calculated one from the Alexandria database"}, "ground_state": {"method": "r²SCAN", "program": "dft", "energy_above_hull_meV_per_atom": 41, "magnetic_order": "none"}, "notes_on_the_results": {"notes": ["The plasma frequency is 7.89 eV in the ab plane and 7.47 along c, with a root mean square of 7.75. On their own k-mesh, these sums have 0.29 states per eV and atom at the Fermi level.", "The resistivity times λ is 8.69 × 10⁻¹⁶ Ω m² in the ab plane and 10.4 along c, with a harmonic mean of 9.19.", "The remaining notes are on the crystal's structure and ground state.", "The crystal's relaxation moved far from the starting structure."]}, "run_times": {"this_property": ["r²SCAN single point with band energies (10 atoms, 324 k-points, bands at 63 k-points): 22 s on 4 vCPUs (AMD EPYC).", "r²SCAN single point with band energies, 6 runs (10 atoms, 324 k-points): from 12 s (bands at 144 k-points) to 21 s (bands at 320 k-points) on 16 vCPUs (AMD EPYC), summing to 1.7 min.", "BoltzTraP2, band interpolation and Boltzmann transport, 4 runs (10 atoms, 8 bands): from 14 s (366 irreducible k-points) to 21 s (840 irreducible k-points) on 4 vCPUs (AMD EPYC), summing to 69 s.", "Together these used 34 vCPU-minutes."]}}